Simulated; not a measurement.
{"formula": "ZnCr2S4", "space_group": "Fd-3m", "property": "the elastic constants, and the bulk, shear and Young's moduli", "method": {"name": "small strains, starting from the crystal as relaxed in r²SCAN+D4", "program": "our DFT code", "run_in": "r²SCAN+D4", "as_run": ["Our DFT code strained the relaxed crystal, in r²SCAN+D4."], "in_general": "The cell is strained slightly along each independent direction, its atoms are relaxed, and the elastic constants are read from the stresses, in the ground state's own method and magnetic order. The moduli are Hill's means for a dense polycrystal at 0 K. They say how a perfect crystal gives at first, and nothing of when it yields or breaks. Our DFT code, VASP or ABINIT gives the forces and stresses, and our own scripts fit the constants to them. Outside our DFT code they also relax the atoms, and they correct VASP's stress for its cutoff."}, "notes": ["Our DFT code strained the relaxed crystal, in r²SCAN+D4."], "values": {"bulk_modulus_in_GPa": 99, "shear_modulus_in_GPa": 47, "Young's_modulus_in_GPa": 122}, "structure": {"origin_choice": 2, "cell": {"a": 9.961}, "sites": [["Zn", "8a", 0.125, 0.125, 0.125], ["Cr", "16d", 0.5, 0.5, 0.5], ["S", "32e", 0.2594, 0.2594, 0.2594]], "relaxed_in": "r²SCAN+D4", "starting_structure": "a measured one from the Crystallography Open Database"}, "notes_on_the_results": {"notes": ["Elastic constants in GPa (atoms relaxed under strains of about 1%): C₁₁ = 148, C₁₂ = 75.2, C₄₄ = 56.5.", "A polycrystal, by Hill's mean: bulk modulus 99.3 GPa, shear modulus 47.3 GPa, Young's modulus 122 GPa, Poisson's ratio 0.29.", "A scan of these strained cells with the program dftd4 found no sharp step in D4."]}, "run_times": {"this_calculation": ["Our DFT code, r²SCAN+D4 relaxation in a fixed cell for the elastic constants, 3 runs (14 atoms, 6×6×6 k-mesh, spin-polarised): from 9 s (1 step) to 1.9 min (4 steps) on 16 vCPUs (AMD EPYC), summing to 3.2 min.", "dftd4, D4 dispersion coefficients under strain (14 atoms): 1 s on 4 vCPUs (Intel Xeon).", "Together these used 51 vCPU-minutes."]}}